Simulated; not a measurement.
{"material": "amorphous Si₀.₇Ta₀.₃O₂.₁₅ on InP", "family": "amorphous insulators on silicon, germanium and other cubic channels", "design": {"channel": "InP", "host": "Si", "guest": "Ta", "share": 0.3, "nitrogen": 0}, "what": "one periodic stack of amorphous Si₀.₇Ta₀.₃O₂.₁₅ and InP(001), with two interfaces", "formula": "In48Ta14O113P40Si33", "method": "A stack is periodic, with two abrupt interfaces on InP(001), and has no native oxide, interlayer, hydrogen or fixed charge. Both of the channel's faces end in In. The insulator has just enough extra anions to take the electrons of the faces' cut bonds. The insulator was melted and quenched between the faces by the learned potential PET-MAD, with every mass set to 25 u, under restraints that keep the channel whole, its back bonds free of anions, the anions apart and the film unpolarised. Then r²SCAN relaxed it for up to about eight steps at one k-point, with the channel's inner planes held, and lined up the two sides by the potentials at their atoms. The insulator's edges are medians over 6 cells of the glass alone, which PET-MAD quenched and r²SCAN relaxed. They are from PBE0 with 1/ε∞ of exact exchange, in one snapshot of PET-MAD's zero-point and 300 K vibrations. The channel's edges are HSE06's at r²SCAN's lattice, with the valence edge raised as spin–orbit coupling raises r²SCAN's. The code is our DFT code, but for the channel's lattice and spin–orbit shift and the glass's ε∞, which are VASP's.", "check_against_measurements": {"summary": "This method failed its check, against internal photoemission from one group on 12 channels and photoemission from seven groups on silicon. Between channels, a change in the insulator's conduction edge over the channel's valence edge was 0.68 eV off (root mean square), where 0.5 was allowed and predicting no change gives 0.70. A change of insulator was 0.69 eV off for electrons, against 0.64, and 0.87 for holes, against 0.92. Without silica, both were about twice as far off as predicting no change. Against internal photoemission, the conduction edges of insulators other than silica lay 0.5 eV too low on silicon, on average, and 0.5 eV too high on germanium. Barriers for holes were 0.7 eV too high on average, and Al₂O₃'s and HfO₂'s on silicon 0.9 to 2.3 eV too high. Nine of the alloy channels weren't compared, SiGe among them. The channel's gap, which the barrier for electrons subtracts, is unchecked, as are the density, the permittivity and the bonds.", "properties": {}}, "caveats": ["The potential feels no long-range field, and it sets where the ions near the interface end up, and so the interface's dipole. Melting eight pairs again in r²SCAN moved their mean barriers by up to 0.7 eV, and the standard errors leave that out.", "A stack has a gap if r²SCAN gives it over 0.3 eV at its one k-point. The others are averaged in, and the mean is unsound if they are the majority.", "By our own rule, a cell is partly crystallised if its cations' strongest Bragg peak is over half a perfect crystal's. Glassy ones have 0.15 to 0.4 of it, and some lie between.", "The hybrid's gaps of these glasses can miss those of real films by about 2 eV either way. Silica's is 9.9 eV against a measured 8.9 (Afanas'ev and Stesmans, 2000)."], "this_stack": {"electron_barrier_ev": 2.727, "hole_barrier_ev": 3.979, "r2scan_gap_at_one_k_point_ev": 1.739}, "mean_of_all_stacks": {"electron_barrier_ev": 2.918, "hole_barrier_ev": 3.788, "percent_with_a_gap": 100.0}, "partly_crystallised": false, "strongest_bragg_peak_of_the_cations": 0.191, "mean_atom_of_the_channel_faces": {"bonds_to_insulator_anions": 2.188, "bonds_to_insulator_cations": 0.062, "bonds_along_the_face": 0.0, "share_with_under_four_bonds": 0.062}, "largest_force_left_ev_angstrom": 0.046, "quench_ps": 13.8, "structure_from_learned_potential": {"lattice_angstrom": [[11.81, 0.0, 0.0], [0.0, 11.81, 0.0], [0.0, 0.0, 33.144]], "sites_fractional": [["In", 0.9885, 0.9774, 0.4407], ["In", 0.2868, 0.2987, 0.4593], ["In", 0.9856, 0.4898, 0.4516], ["In", 0.2965, 0.7768, 0.4435], ["In", 0.4835, 0.9998, 0.4348], ["In", 0.756, 0.2533, 0.439], ["In", 0.5346, 0.514, 0.4508], ["In", 0.734, 0.7437, 0.4389], ["P", 0.1327, 0.3814, 0.4077], ["P", 0.3674, 0.1514, 0.4036], ["P", 0.1347, 0.8692, 0.4008], ["P", 0.3907, 0.6229, 0.4022], ["P", 0.6263, 0.3771, 0.3989], ["P", 0.886, 0.126, 0.3991], ["P", 0.6274, 0.8852, 0.3965], ["P", 0.8809, 0.6232, 0.4017], ["In", 0.0135, 0.2591, 0.3579], ["In", 0.251, 0.0072, 0.3578], ["In", 0.0041, 0.749, 0.3569], ["In", 0.253, 0.5064, 0.3593], ["In", 0.5011, 0.2538, 0.3557], ["In", 0.7566, 0.0069, 0.3546], ["In", 0.5007, 0.7501, 0.3555], ["In", 0.7542, 0.5026, 0.3563], ["P", 0.125, 0.125, 0.3118], ["P", 0.375, 0.375, 0.3118], ["P", 0.125, 0.625, 0.3118], ["P", 0.375, 0.875, 0.3118], ["P", 0.625, 0.125, 0.3118], ["P", 0.875, 0.375, 0.3118], ["P", 0.625, 0.625, 0.3118], ["P", 0.875, 0.875, 0.3118], ["In", 0.0, 0.0, 0.2672], ["In", 0.25, 0.25, 0.2672], ["In", 0.0, 0.5, 0.2672], ["In", 0.25, 0.75, 0.2672], ["In", 0.5, 0.0, 0.2672], ["In", 0.75, 0.25, 0.2672], ["In", 0.5, 0.5, 0.2672], ["In", 0.75, 0.75, 0.2672], ["P", 0.125, 0.375, 0.2227], ["P", 0.375, 0.125, 0.2227], ["P", 0.125, 0.875, 0.2227], ["P", 0.375, 0.625, 0.2227], ["P", 0.625, 0.375, 0.2227], ["P", 0.875, 0.125, 0.2227], ["P", 0.625, 0.875, 0.2227], ["P", 0.875, 0.625, 0.2227], ["In", 0.0, 0.25, 0.1782], ["In", 0.25, 0.0, 0.1782], ["In", 0.0, 0.75, 0.1782], ["In", 0.25, 0.5, 0.1782], ["In", 0.5, 0.25, 0.1782], ["In", 0.75, 0.0, 0.1782], ["In", 0.5, 0.75, 0.1782], ["In", 0.75, 0.5, 0.1782], ["P", 0.125, 0.125, 0.1336], ["P", 0.375, 0.375, 0.1336], ["P", 0.125, 0.625, 0.1336], ["P", 0.375, 0.875, 0.1336], ["P", 0.625, 0.125, 0.1336], ["P", 0.875, 0.375, 0.1336], ["P", 0.625, 0.625, 0.1336], ["P", 0.875, 0.875, 0.1336], ["In", 0.9922, 0.0112, 0.0899], ["In", 0.2364, 0.2603, 0.0877], ["In", 0.0035, 0.5043, 0.0871], ["In", 0.2522, 0.7414, 0.0892], ["In", 0.5031, 0.9978, 0.0908], ["In", 0.7464, 0.2541, 0.0888], ["In", 0.4987, 0.4982, 0.0897], ["In", 0.7453, 0.7569, 0.0894], ["P", 0.1348, 0.3972, 0.0392], ["P", 0.3638, 0.1152, 0.0521], ["P", 0.1091, 0.8676, 0.0516], ["P", 0.3775, 0.6177, 0.0445], ["P", 0.6082, 0.3632, 0.0422], ["P", 0.8822, 0.147, 0.0435], ["P", 0.6281, 0.8863, 0.0422], ["P", 0.8734, 0.6381, 0.0453], ["In", 0.9829, 0.2985, 0.9956], ["In", 0.2545, 0.9693, 0.0123], ["In", 0.9743, 0.7877, 0.0006], ["In", 0.306, 0.4798, 0.9851], ["In", 0.4702, 0.2298, 0.0008], ["In", 0.7386, 0.0391, 0.0007], ["In", 0.505, 0.7463, 0.0035], ["In", 0.7303, 0.514, 0.0108], ["O", 0.2385, 0.6178, 0.9555], ["Si", 0.8838, 0.2886, 0.8692], ["O", 0.7016, 0.9282, 0.672], ["O", 0.6925, 0.4056, 0.6838], ["O", 0.6469, 0.8039, 0.7634], ["Ta", 0.124, 0.6772, 0.527], ["O", 0.7121, 0.1566, 0.4879], ["O", 0.7743, 0.443, 0.6143], ["Si", 0.211, 0.8581, 0.6811], ["O", 0.3442, 0.3611, 0.5675], ["O", 0.0578, 0.2207, 0.78], ["O", 0.5841, 0.1405, 0.9063], ["Ta", 0.2521, 0.2337, 0.5512], ["O", 0.1734, 0.9452, 0.6453], ["O", 0.6432, 0.9072, 0.8486], ["O", 0.624, 0.73, 0.9009], ["Si", 0.3454, 0.8927, 0.7601], ["O", 0.8632, 0.3302, 0.8239], ["Si", 0.5201, 0.6001, 0.5927], ["Si", 0.9352, 0.5704, 0.7511], ["Si", 0.7793, 0.1736, 0.53], ["Si", 0.3696, 0.2909, 0.7162], ["O", 0.567, 0.6245, 0.723], ["Si", 0.9919, 0.0405, 0.5331], ["O", 0.4671, 0.4856, 0.9545], ["O", 0.8669, 0.8179, 0.9041], ["O", 0.9824, 0.4863, 0.5921], ["O", 0.0415, 0.7525, 0.9454], ["Ta", 0.1624, 0.3066, 0.6538], ["O", 0.1001, 0.7914, 0.6968], ["Si", 0.271, 0.5006, 0.8044], ["Si", 0.5073, 0.0741, 0.7381], ["O", 0.9033, 0.394, 0.899], ["O", 0.4112, 0.678, 0.6013], ["Si", 0.9137, 0.653, 0.8297], ["O", 0.2714, 0.6245, 0.8293], ["O", 0.8506, 0.8679, 0.4655], ["O", 0.3471, 0.8914, 0.5951], ["O", 0.3117, 0.8352, 0.9785], ["O", 0.3737, 0.1048, 0.9343], ["O", 0.445, 0.4084, 0.7086], ["O", 0.7865, 0.1543, 0.7108], ["Ta", 0.5644, 0.4949, 0.6902], ["O", 0.8363, 0.3945, 0.4721], ["Si", 0.575, 0.9598, 0.6563], ["O", 0.7681, 0.7682, 0.531], ["Si", 0.6248, 0.1611, 0.5962], ["O", 0.8721, 0.927, 0.9736], ["Si", 0.8138, 0.8952, 0.6467], ["O", 0.8292, 0.1493, 0.7881], ["O", 0.7219, 0.1055, 0.5676], ["O", 0.3089, 0.2711, 0.6722], ["O", 0.2468, 0.705, 0.4963], ["O", 0.8909, 0.8009, 0.6688], ["O", 0.2794, 0.2924, 0.7514], ["O", 0.047, 0.6607, 0.6366], ["O", 0.8576, 0.4244, 0.9751], ["O", 0.1609, 0.2662, 0.598], ["O", 0.9617, 0.6185, 0.7072], ["O", 0.8376, 0.6519, 0.5968], ["Si", 0.8522, 0.5199, 0.5851], ["Ta", 0.7381, 0.8636, 0.8055], ["Si", 0.9989, 0.7188, 0.6767], ["O", 0.6232, 0.685, 0.5835], ["O", 0.1053, 0.3516, 0.7061], ["O", 0.7698, 0.2236, 0.8815], ["O", 0.1785, 0.1153, 0.891], ["Si", 0.8768, 0.9416, 0.9241], ["O", 0.096, 0.2808, 0.9476], ["Si", 0.7605, 0.3405, 0.6458], ["O", 0.1673, 0.5992, 0.5751], ["O", 0.7983, 0.5435, 0.7553], ["O", 0.7664, 0.8541, 0.6038], ["Si", 0.758, 0.4105, 0.5133], ["O", 0.548, 0.2426, 0.568], ["O", 0.51, 0.4997, 0.5615], ["O", 0.1678, 0.2678, 0.5062], ["O", 0.569, 0.0559, 0.6213], ["O", 0.0659, 0.0494, 0.5737], ["Si", 0.7335, 0.1809, 0.7544], ["O", 0.6243, 0.4035, 0.5015], ["O", 0.5362, 0.6439, 0.8014], ["Ta", 0.7698, 0.4332, 0.7971], ["O", 0.8093, 0.7451, 0.829], ["Si", 0.5143, 0.527, 0.8268], ["O", 0.807, 0.5163, 0.5388], ["O", 0.4548, 0.8018, 0.8552], ["O", 0.8854, 0.6029, 0.9278], ["O", 0.515, 0.8428, 0.6428], ["O", 0.9854, 0.0567, 0.7272], ["O", 0.2796, 0.0799, 0.5638], ["O", 0.0656, 0.0153, 0.4933], ["Ta", 0.2213, 0.1855, 0.942], ["O", 0.1587, 0.4637, 0.6396], ["O", 0.9009, 0.9389, 0.5403], ["O", 0.4647, 0.1985, 0.7261], ["O", 0.2215, 0.5125, 0.7591], ["O", 0.7781, 0.3057, 0.5438], ["O", 0.6748, 0.2438, 0.6312], ["O", 0.275, 0.8661, 0.8025], ["O", 0.5497, 0.0734, 0.9795], ["Ta", 0.3062, 0.769, 0.8468], ["Si", 0.0535, 0.0856, 0.8748], ["O", 0.7567, 0.1768, 0.9606], ["Ta", 0.9725, 0.0871, 0.7827], ["O", 0.0479, 0.0267, 0.8299], ["O", 0.3078, 0.7759, 0.6622], ["O", 0.9133, 0.1502, 0.5254], ["Si", 0.836, 0.4758, 0.9293], ["O", 0.1676, 0.0844, 0.9781], ["O", 0.6385, 0.6365, 0.4699], ["O", 0.844, 0.5385, 0.8347], ["O", 0.9887, 0.0073, 0.9079], ["O", 0.0705, 0.5472, 0.5001], ["Ta", 0.1966, 0.9544, 0.5872], ["O", 0.5167, 0.9304, 0.916], ["O", 0.8867, 0.0141, 0.6447], ["O", 0.2632, 0.9146, 0.7223], ["O", 0.388, 0.2268, 0.5107], ["O", 0.3962, 0.8955, 0.4684], ["Si", 0.7194, 0.1422, 0.9156], ["O", 0.9851, 0.7484, 0.5107], ["O", 0.7108, 0.3139, 0.7618], ["O", 0.4098, 0.4211, 0.4817], ["O", 0.4049, 0.4659, 0.8072], ["O", 0.6995, 0.4867, 0.9231], ["O", 0.442, 0.707, 0.9429], ["Si", 0.0915, 0.5516, 0.6114], ["O", 0.6327, 0.6351, 0.9801], ["O", 0.4236, 0.0036, 0.768], ["O", 0.0704, 0.1728, 0.6628], ["O", 0.5128, 0.0029, 0.697], ["Ta", 0.1308, 0.3645, 0.7629], ["O", 0.989, 0.2048, 0.8695], ["Si", 0.5424, 0.7137, 0.7599], ["O", 0.3239, 0.2998, 0.9708], ["Si", 0.3042, 0.7327, 0.9457], ["Si", 0.7462, 0.7396, 0.578], ["O", 0.6267, 0.4504, 0.8197], ["O", 0.6272, 0.0936, 0.7617], ["O", 0.9733, 0.6619, 0.7857], ["Si", 0.5014, 0.0594, 0.933], ["O", 0.7651, 0.0112, 0.9101], ["O", 0.5404, 0.5428, 0.639], ["Ta", 0.9245, 0.1332, 0.679], ["Ta", 0.5633, 0.5818, 0.9273], ["Si", 0.9539, 0.7124, 0.9116], ["O", 0.8793, 0.2824, 0.6577], ["O", 0.4992, 0.5511, 0.8737], ["O", 0.2591, 0.7812, 0.9002], ["Si", 0.5667, 0.8408, 0.8834], ["O", 0.1449, 0.8293, 0.5605], ["O", 0.8595, 0.9429, 0.7882], ["O", 0.4259, 0.782, 0.7529], ["O", 0.1859, 0.4025, 0.8199], ["Ta", 0.4749, 0.3542, 0.5336], ["Si", 0.3953, 0.7972, 0.6245], ["O", 0.0006, 0.6822, 0.866], ["O", 0.9874, 0.4498, 0.7641], ["Si", 0.8782, 0.8314, 0.5123]]}, "structure_after_r2scan": {"lattice_angstrom": [[11.81, 0.0, 0.0], [0.0, 11.81, 0.0], [0.0, 0.0, 33.144]], "sites_fractional": [["In", 0.9841, 0.9691, 0.4417], ["In", 0.2829, 0.2866, 0.4566], ["In", 0.9795, 0.481, 0.45], ["In", 0.2904, 0.7707, 0.4423], ["In", 0.4792, 0.9923, 0.4381], ["In", 0.7518, 0.2419, 0.4389], ["In", 0.5271, 0.5049, 0.4493], ["In", 0.7278, 0.7357, 0.4404], ["P", 0.1297, 0.3763, 0.407], ["P", 0.3668, 0.1422, 0.4034], ["P", 0.1302, 0.8647, 0.4006], ["P", 0.3872, 0.6181, 0.4014], ["P", 0.6241, 0.3693, 0.399], ["P", 0.8858, 0.1197, 0.3996], ["P", 0.6246, 0.8818, 0.3985], ["P", 0.8762, 0.6194, 0.4023], ["In", 0.0098, 0.2551, 0.3576], ["In", 0.2476, 0.0025, 0.3577], ["In", 0.9995, 0.7451, 0.3567], ["In", 0.2493, 0.5023, 0.3586], ["In", 0.4976, 0.2491, 0.3554], ["In", 0.7532, 0.0031, 0.3551], ["In", 0.4991, 0.7484, 0.3558], ["In", 0.7505, 0.4983, 0.3566], ["P", 0.125, 0.125, 0.3118], ["P", 0.375, 0.375, 0.3118], ["P", 0.125, 0.625, 0.3118], ["P", 0.375, 0.875, 0.3118], ["P", 0.625, 0.125, 0.3118], ["P", 0.875, 0.375, 0.3118], ["P", 0.625, 0.625, 0.3118], ["P", 0.875, 0.875, 0.3118], ["In", 0.0, 0.0, 0.2672], ["In", 0.25, 0.25, 0.2672], ["In", 0.0, 0.5, 0.2672], ["In", 0.25, 0.75, 0.2672], ["In", 0.5, 0.0, 0.2672], ["In", 0.75, 0.25, 0.2672], ["In", 0.5, 0.5, 0.2672], ["In", 0.75, 0.75, 0.2672], ["P", 0.125, 0.375, 0.2227], ["P", 0.375, 0.125, 0.2227], ["P", 0.125, 0.875, 0.2227], ["P", 0.375, 0.625, 0.2227], ["P", 0.625, 0.375, 0.2227], ["P", 0.875, 0.125, 0.2227], ["P", 0.625, 0.875, 0.2227], ["P", 0.875, 0.625, 0.2227], ["In", 0.0, 0.25, 0.1782], ["In", 0.25, 0.0, 0.1782], ["In", 0.0, 0.75, 0.1782], ["In", 0.25, 0.5, 0.1782], ["In", 0.5, 0.25, 0.1782], ["In", 0.75, 0.0, 0.1782], ["In", 0.5, 0.75, 0.1782], ["In", 0.75, 0.5, 0.1782], ["P", 0.125, 0.125, 0.1336], ["P", 0.375, 0.375, 0.1336], ["P", 0.125, 0.625, 0.1336], ["P", 0.375, 0.875, 0.1336], ["P", 0.625, 0.125, 0.1336], ["P", 0.875, 0.375, 0.1336], ["P", 0.625, 0.625, 0.1336], ["P", 0.875, 0.875, 0.1336], ["In", 0.9936, 0.0094, 0.0893], ["In", 0.2386, 0.2578, 0.0877], ["In", 0.0041, 0.5032, 0.087], ["In", 0.2529, 0.7405, 0.089], ["In", 0.5039, 0.997, 0.09], ["In", 0.7479, 0.2518, 0.0885], ["In", 0.4996, 0.4971, 0.0895], ["In", 0.7459, 0.7561, 0.0889], ["P", 0.1357, 0.3943, 0.0387], ["P", 0.3634, 0.1129, 0.0506], ["P", 0.1074, 0.8634, 0.05], ["P", 0.3766, 0.6148, 0.0439], ["P", 0.6069, 0.3591, 0.0417], ["P", 0.8827, 0.1443, 0.042], ["P", 0.6286, 0.8846, 0.0408], ["P", 0.8729, 0.6353, 0.0441], ["In", 0.9839, 0.2952, 0.9953], ["In", 0.2537, 0.9662, 0.0111], ["In", 0.9721, 0.7843, 0.9985], ["In", 0.303, 0.4756, 0.9854], ["In", 0.4699, 0.2272, 0.999], ["In", 0.7393, 0.0366, 0.999], ["In", 0.5043, 0.7432, 0.0027], ["In", 0.7294, 0.5095, 0.0103], ["O", 0.2356, 0.6133, 0.9552], ["Si", 0.8773, 0.2796, 0.8678], ["O", 0.7042, 0.9141, 0.6716], ["O", 0.7006, 0.3937, 0.6837], ["O", 0.6439, 0.7991, 0.7615], ["Ta", 0.1227, 0.6585, 0.5253], ["O", 0.713, 0.1413, 0.4879], ["O", 0.7728, 0.4274, 0.6125], ["Si", 0.2116, 0.8417, 0.6814], ["O", 0.3385, 0.3432, 0.563], ["O", 0.0592, 0.2134, 0.7783], ["O", 0.5809, 0.1264, 0.9033], ["Ta", 0.2564, 0.2073, 0.5474], ["O", 0.175, 0.9261, 0.6449], ["O", 0.6371, 0.8986, 0.8477], ["O", 0.6227, 0.7211, 0.9003], ["Si", 0.3442, 0.8803, 0.7605], ["O", 0.8663, 0.3257, 0.8223], ["Si", 0.5192, 0.582, 0.593], ["Si", 0.9304, 0.5576, 0.7492], ["Si", 0.7787, 0.1584, 0.5302], ["Si", 0.3756, 0.2781, 0.7156], ["O", 0.5691, 0.615, 0.7224], ["Si", 0.9913, 0.0211, 0.535], ["O", 0.4648, 0.4778, 0.9546], ["O", 0.8601, 0.8088, 0.9029], ["O", 0.98, 0.4722, 0.5897], ["O", 0.0367, 0.7444, 0.9432], ["Ta", 0.1688, 0.2865, 0.6519], ["O", 0.101, 0.7724, 0.6964], ["Si", 0.2697, 0.4948, 0.8036], ["Si", 0.5097, 0.0587, 0.738], ["O", 0.8998, 0.3825, 0.8984], ["O", 0.4109, 0.6583, 0.6037], ["Si", 0.9042, 0.6458, 0.8279], ["O", 0.2685, 0.6174, 0.8294], ["O", 0.8491, 0.8577, 0.4666], ["O", 0.3487, 0.871, 0.5959], ["O", 0.3132, 0.8295, 0.9783], ["O", 0.3706, 0.0959, 0.9326], ["O", 0.454, 0.3936, 0.7079], ["O", 0.7869, 0.1471, 0.7097], ["Ta", 0.5721, 0.4826, 0.6905], ["O", 0.8324, 0.3832, 0.4709], ["Si", 0.5764, 0.9437, 0.6565], ["O", 0.7666, 0.7521, 0.5301], ["Si", 0.6216, 0.1469, 0.5966], ["O", 0.8701, 0.9242, 0.9707], ["Si", 0.8137, 0.8828, 0.6445], ["O", 0.8323, 0.1446, 0.7867], ["O", 0.7193, 0.0931, 0.568], ["O", 0.3156, 0.2558, 0.6718], ["O", 0.2422, 0.6859, 0.4931], ["O", 0.8967, 0.7903, 0.6643], ["O", 0.2857, 0.2864, 0.7509], ["O", 0.0494, 0.6399, 0.6363], ["O", 0.8558, 0.4181, 0.9744], ["O", 0.1765, 0.2351, 0.5978], ["O", 0.9488, 0.61, 0.7054], ["O", 0.8345, 0.6374, 0.5963], ["Si", 0.8496, 0.5059, 0.5837], ["Ta", 0.7327, 0.8612, 0.8041], ["Si", 0.9991, 0.7041, 0.6749], ["O", 0.62, 0.668, 0.5818], ["O", 0.1135, 0.3364, 0.7044], ["O", 0.7569, 0.2233, 0.878], ["O", 0.1748, 0.1159, 0.889], ["Si", 0.8771, 0.9344, 0.9212], ["O", 0.0937, 0.2763, 0.9465], ["Si", 0.7606, 0.3264, 0.6447], ["O", 0.1677, 0.582, 0.5735], ["O", 0.7945, 0.5251, 0.7542], ["O", 0.7593, 0.8393, 0.6029], ["Si", 0.756, 0.3962, 0.5124], ["O", 0.5431, 0.2267, 0.5685], ["O", 0.5057, 0.4819, 0.5619], ["O", 0.1685, 0.2422, 0.5036], ["O", 0.5675, 0.0409, 0.6219], ["O", 0.0676, 0.0308, 0.5749], ["Si", 0.7339, 0.1703, 0.7536], ["O", 0.6221, 0.3876, 0.5014], ["O", 0.5453, 0.6338, 0.8009], ["Ta", 0.7627, 0.4216, 0.7973], ["O", 0.8015, 0.7392, 0.826], ["Si", 0.5134, 0.5197, 0.8267], ["O", 0.803, 0.5033, 0.5377], ["O", 0.4516, 0.7897, 0.8549], ["O", 0.8824, 0.5926, 0.9257], ["O", 0.5179, 0.8256, 0.6434], ["O", 0.9833, 0.0457, 0.7264], ["O", 0.2827, 0.0519, 0.5589], ["O", 0.0632, 0.9964, 0.4948], ["Ta", 0.2191, 0.1815, 0.9407], ["O", 0.1572, 0.4407, 0.6358], ["O", 0.9024, 0.9179, 0.5429], ["O", 0.4675, 0.183, 0.7261], ["O", 0.2214, 0.5066, 0.7581], ["O", 0.7805, 0.2916, 0.5426], ["O", 0.6714, 0.2311, 0.6313], ["O", 0.2724, 0.8593, 0.8028], ["O", 0.5479, 0.07, 0.9779], ["Ta", 0.3018, 0.7618, 0.8472], ["Si", 0.053, 0.0752, 0.8731], ["O", 0.7545, 0.1681, 0.9566], ["Ta", 0.9746, 0.0797, 0.7818], ["O", 0.0543, 0.018, 0.8279], ["O", 0.3113, 0.7599, 0.6643], ["O", 0.9118, 0.1302, 0.5275], ["Si", 0.8329, 0.4659, 0.9285], ["O", 0.1649, 0.0797, 0.9764], ["O", 0.6309, 0.6256, 0.4699], ["O", 0.8329, 0.5323, 0.8338], ["O", 0.9954, 0.989, 0.9053], ["O", 0.0661, 0.5285, 0.4997], ["Ta", 0.1993, 0.934, 0.5862], ["O", 0.5153, 0.9199, 0.9162], ["O", 0.8842, 0.0029, 0.6424], ["O", 0.2611, 0.9009, 0.7227], ["O", 0.3926, 0.2061, 0.5089], ["O", 0.3854, 0.8884, 0.4696], ["Si", 0.7162, 0.1345, 0.9117], ["O", 0.9837, 0.7311, 0.5096], ["O", 0.703, 0.3012, 0.762], ["O", 0.4075, 0.4037, 0.4804], ["O", 0.4039, 0.463, 0.8059], ["O", 0.6963, 0.4772, 0.9224], ["O", 0.4397, 0.6986, 0.9418], ["Si", 0.0908, 0.5333, 0.6094], ["O", 0.6313, 0.6298, 0.9792], ["O", 0.425, 0.9898, 0.7678], ["O", 0.0713, 0.1576, 0.6623], ["O", 0.5146, 0.986, 0.6973], ["Ta", 0.1348, 0.3565, 0.7609], ["O", 0.9737, 0.1857, 0.8679], ["Si", 0.5435, 0.7041, 0.7593], ["O", 0.3222, 0.2942, 0.9691], ["Si", 0.3029, 0.7273, 0.9456], ["Si", 0.7426, 0.7243, 0.5771], ["O", 0.6206, 0.4353, 0.8209], ["O", 0.6314, 0.0775, 0.7609], ["O", 0.9648, 0.6496, 0.784], ["Si", 0.4983, 0.0508, 0.9318], ["O", 0.7729, 0.0091, 0.9038], ["O", 0.5474, 0.5253, 0.6388], ["Ta", 0.9242, 0.1202, 0.6774], ["Ta", 0.5611, 0.5738, 0.9273], ["Si", 0.9479, 0.7038, 0.9099], ["O", 0.8805, 0.2676, 0.6546], ["O", 0.496, 0.5444, 0.8735], ["O", 0.2561, 0.7781, 0.9004], ["Si", 0.5637, 0.8311, 0.883], ["O", 0.1463, 0.8104, 0.5592], ["O", 0.8572, 0.9392, 0.789], ["O", 0.423, 0.7675, 0.754], ["O", 0.1865, 0.3947, 0.8185], ["Ta", 0.4736, 0.3379, 0.5321], ["Si", 0.3972, 0.7792, 0.6262], ["O", 0.9925, 0.6755, 0.8637], ["O", 0.9915, 0.4403, 0.7598], ["Si", 0.8783, 0.8158, 0.5125]]}, "definitions": "The barrier for holes is the channel's valence edge less the insulator's, and that for electrons is the insulator's conduction edge less the channel's. By our own rule, the glass's valence edge passes over one filled level for every 20 anions, which in oxides usually puts it 0.2 to 0.7 eV under the highest, and with nitrogen can put it further. Its conduction edge passes over up to as many empty levels that are spread over fewer than ten atoms.", "run_times": ["r²SCAN and HSE06 on the channel's crystal in our DFT code (8 atoms): 28 s on 16 vCPUs (AMD EPYC).", "melt, quench and vibrations of the glass with PET-MAD, 6 runs (107 atoms): 2,480 to 3,565 s each on 4 vCPUs (AMD EPYC).", "r²SCAN relaxation of the glass in our DFT code, 6 runs (107 atoms): 156 to 542 s each on 16 vCPUs (Intel Xeon).", "levels of the glass in our DFT code, once with HSE06 and twice with dielectric-dependent PBE0, 6 runs (107 atoms): 221 to 719 s each on 16 vCPUs (AMD EPYC, Intel Xeon).", "melt and quench of the insulator on the channel with PET-MAD, 10 runs (248 atoms): 634 to 2,780 s each on 16 vCPUs (AMD EPYC, Intel Xeon).", "r²SCAN relaxation of the stack in our DFT code, 10 runs (248 atoms): 253 to 411 s each on 16 vCPUs (AMD EPYC, Intel Xeon)."]}